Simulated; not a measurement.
{"formula": "SnSe", "space_group": "Pnma", "property": "the elastic constants, and the bulk, shear and Young's moduli", "method": {"name": "small strains, starting from the crystal as relaxed in vdW-DF3-opt2", "program": "VASP 6.6.1", "run_in": "vdW-DF3-opt2", "as_run": ["VASP strained the relaxed crystal, in vdW-DF3-opt2."], "by_quantity": ["bulk modulus: vdW-DF3-opt2, Hill's mean"], "in_general": "The cell is strained slightly along each independent direction, its atoms are relaxed, and the elastic constants are read from the stresses, in the ground state's own method and magnetic order. The moduli are Hill's means for a dense polycrystal at 0 K. They say how a perfect crystal gives at first, and nothing of when it yields or breaks. Our DFT code, VASP or ABINIT gives the forces and stresses, and our own scripts fit the constants to them. Outside our DFT code they also relax the atoms, and they correct VASP's stress for its cutoff."}, "notes": ["VASP strained the relaxed crystal, in vdW-DF3-opt2."], "structure": {"cell": {"a": 11.596, "b": 4.188, "c": 4.453}, "sites": [["Sn", "4c", 0.1188, 0.25, 0.1058], ["Se", "4c", 0.3563, 0.25, 0.0254]], "relaxed_in": "vdW-DF3-opt2", "starting_structure": "a calculated one from the Materials Project"}, "values": {"bulk_modulus_in_GPa": 32, "shear_modulus_in_GPa": 20, "Young's_modulus_in_GPa": 49}, "notes_on_the_results": {"notes": ["Elastic constants in GPa (atoms relaxed under strains of about 1%, x along a and y in the plane of a and b): C₁₁ = 63.5, C₁₂ = 11.7, C₁₃ = 14.9, C₂₂ = 73.0, C₂₃ = 33.3, C₃₃ = 40.0, C₄₄ = 38.2, C₅₅ = 18.1, C₆₆ = 14.8.", "A polycrystal, by Hill's mean: bulk modulus 31.8 GPa, shear modulus 19.6 GPa, Young's modulus 48.7 GPa, Poisson's ratio 0.24."]}, "run_times": {"this_calculation": ["The learned potential PET-OMat, finite-difference Hessian to precondition DFT's relaxation, 7 runs (8 atoms): 9 to 12 s each on 4 vCPUs (AMD EPYC), summing to 74 s.", "VASP, vdW-DF3-opt2 relaxation in a fixed cell for the elastic constants, 7 runs (8 atoms, 240 k-points): from 2.8 min (2 steps) to 5.7 min (3 steps) on 16 vCPUs, summing to 33 min.", "VASP, vdW-DF3-opt2 single point for the elastic constants (8 atoms, 240 k-points): 70 s on 16 vCPUs (AMD EPYC).", "Together these used 9.2 vCPU-hours."]}}